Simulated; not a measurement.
{"formula": "Sm2Mn12P7", "space_group": "P-6", "property": "surface energy and work function", "of": {"face": "(1 1 -2 0)", "terminations": ["P, with Mn at 0.64 Å beneath it as cut", "Mn, with P at 0.53 Å and 2 Mn at 0.66 Å beneath it as cut"]}, "method": {"name": "r²SCAN on a slab", "program": "our DFT code", "known_error": "In our r²SCAN tests on four faces of Fe and Ni, work functions were 0.25 to 1.0 eV too low, and Fe's mean surface energy matched measurement; other magnets' are untested."}, "notes": ["The slab was started in the crystal's magnetic order, and no other was tried at the face.", "The surface stress is rough: in our test on one face of a metal, it went from 0.8 to 1.9 N/m with the mesh and the thickness.", "The moments are sizes, for each element's outermost atoms, however deep those lie. Each is within a sphere whose radius is about 0.4 of its atom's shortest bond, so a change in that bond at the face changes the value by that alone.", "The cut breaks 17.6 Mn–P (2.32 to 2.64 Å), 16.0 Sm–Mn (3.15 to 3.35 Å), 14.4 Mn–Mn (2.68 to 2.92 Å) and 6.4 Sm–P (2.93 to 2.94 Å) bonds per nm², for the two new faces together.", "The slab's two sides differ, so its energy and stress are their means, and any pair of numbers is in the order of the terminations.", "The slab is bare and stoichiometric. A learned potential (PET-OMat) chose its cut and starting positions, from which r²SCAN relaxed it, with its middle held. A reconstruction may have been missed, and no other thickness was tried.", "The remaining notes are on the crystal's structure and ground state.", "Sm is calculated as trivalent, with its 4f electrons held in the core, so their moment and levels are left out. Its PAW file is pslibrary's, regenerated with an added f projector that was set by agreement with VASP.", "r²SCAN can give a metal moments that are too large, or that the real one lacks, and can choose the wrong order.", "r²SCAN's large moments on Mn made several metals' volumes over 5% too large in our tests."], "caution": "The crystal's structure or ground state is in some doubt; see the notes after the results.", "structure": {"cell": {"a": 9.708, "c": 3.717}, "sites": [["Sm", "1a", 0, 0, 0], ["Sm", "1d", "1/3", "2/3", 0.5], ["Mn", "3j", 0.0978, 0.3821, 0], ["Mn", "3j", 0.3929, 0.217, 0], ["Mn", "3k", 0.05, 0.7635, 0.5], ["Mn", "3k", 0.5377, 0.106, 0.5], ["P", "1e", "2/3", "1/3", 0], ["P", "3j", 0.0805, 0.6213, 0], ["P", "3k", 0.2518, 0.0447, 0.5]], "relaxed_in": "r²SCAN", "starting_structure": "a calculated one from the Materials Project", "slab": {"atoms": 84, "thickness_A": 19.5, "surface_cell": {"a": 3.72, "b": 16.78, "gamma": 90.0}}}, "values": {"mean_surface_energy_J_per_m2": 1.52, "work_function_eV": [3.42, 3.77], "mean_tensile_surface_stress_averaged_over_directions_N_per_m": 0.1, "outer_atoms_move_out_from_slab_middle_A": [{"P": -0.03}, {"Mn": -0.06}], "moment_within_spheres_of_topmost_atoms_μB": [{"Mn": 3.87}, {"Mn": 3.77}], "their_moment_within_spheres_in_the_crystal_μB": [{"Mn": 3.74}, {"Mn": 3.18}]}, "ground_state": {"method": "r²SCAN", "program": "our DFT code", "energy_above_hull_meV_per_atom": 0, "magnetic_order_without_4f_moments": "antiferromagnetic"}, "notes_on_the_results": {"notes": ["Another cut of this face gives 1.54 J/m², as the mean of its two sides.", "The remaining notes are on the crystal's structure and ground state.", "A non-collinear magnetic order, of which none was calculated, is likely to be lower.", "In its magnetic order, a distortion strains the crystal by up to 0.2% and shifts atoms by up to 0.04 Å, which is averaged out in the structure that is given."]}, "run_times": {"this_property": ["The learned potential PET-OMat, first guess at the structure, which DFT may not use (42 atoms): 11 s on 4 vCPUs (Intel Xeon).", "The learned potential PET-OMat, screening and relaxations of candidate slabs, 3 runs (at most 96 atoms): from 54 s (1 face) to 4.0 min (4 faces) on 16 vCPUs (AMD EPYC), summing to 6.0 min.", "Our DFT code, r²SCAN relaxation in a fixed cell, 4 runs (spin-polarised, cell with vacuum): from 4.7 min (42 atoms, 40 k-points, 6 steps) to 26 min (84 atoms, 30 k-points, 5 steps) on 16 vCPUs, summing to 63 min.", "Our DFT code, r²SCAN relaxation in a fixed cell (84 atoms, 20 k-points, spin-polarised, cell with vacuum, 6 steps): 16 min on 32 vCPUs (Intel Xeon).", "Our DFT code, r²SCAN single point, 7 runs (spin-polarised): from 6.0 min (42 atoms, 90 k-points, cell with vacuum) to 27 min (84 atoms, 60 k-points, cell with vacuum) on 16 vCPUs (Intel Xeon), summing to 90 min.", "Our DFT code, r²SCAN single point (84 atoms, 60 k-points, spin-polarised, cell with vacuum): 16 min on 32 vCPUs (Intel Xeon).", "Together these used 59 vCPU-hours.", "These runs were for 5 cuts of its faces together."]}}